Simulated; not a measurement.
{"formula": "EuSn(PO4)2", "space_group": "C2/m", "property": "relaxed structure and formation energy", "method": {"name": "r²SCAN", "program": "dft", "known_error": "On oxides and halides in our tests, it missed measured formation enthalpies by 0.07 eV per atom and volumes by 1% on average. Its competing phases and elements may have used any of our builds. Put on one zero, their energies agreed within 0.13 meV per atom in nine of ten, but about one magnetic run in fifty ended in another state."}, "notes": ["A learned potential took the relaxation's first steps, and DFT finished it. No distortion of lower symmetry was looked for, except any that an order of spins or orbitals brings, so the crystal may be unstable against one.", "The values with spin–orbit coupling rest on a further run, with no atom moved and the spins started along c. All the others leave it out.", "The hull is built from a list of measured and predicted phases of these elements, in the same method. Most of those were relaxed by a learned potential and then loosely by DFT, which in a few left the potential's cell as it was.", "A label such as O1 counts that element's sites, in the structure's order.", "r²SCAN can make the volume of a compound of divalent Eu 5% too small.", "r²SCAN can choose the wrong magnetic order in a metal."], "caution": "Some of these results are doubtful; see the notes after them.", "values": {"formation_energy_eV_per_atom": -2.541, "energy_above_hull_meV_per_atom": 16, "cohesive_energy_eV_per_atom": 5.45, "band_gap_eV": 0.0, "states_at_fermi_level_per_eV_per_atom": null, "unenhanced_sommerfeld_coefficient_mJ_per_K2_per_mol_of_atoms": null, "density_g_per_cm3": 4.79, "volume_Å3_per_atom": 13.3, "magnetic_order": "ferromagnetic", "kind_of_order_is_decided_in_this_method": false, "net_moment_μB_per_formula_unit": 7.0, "formation_energy_with_spin_orbit_eV_per_atom": -2.538, "band_gap_with_spin_orbit_eV": 0.0, "states_at_fermi_level_with_spin_orbit_per_eV_per_atom": null, "dimensions_of_bonding": 3, "is_polar": false, "nearest_neighbours_Å": {"P–O": 1.51, "Sn–O": 2.0, "Eu–O": 2.57}, "neighbours": {"Eu": "10 O (2 at 2.57, 4 at 2.61 and 4 at 3.16 Å)", "Sn": "6 O (2 at 2.00 and 4 at 2.06 Å) [SnO₆ octahedron, angles 83 to 97°]", "P": "4 O (1 at 1.51, 1 at 1.53 and 2 at 1.56 Å)", "O1": "1 P at 1.53 Å and 1 Sn at 2.00 Å (P–O–Sn 139°)", "O2": "1 P at 1.51 Å and 3 Eu (1 at 2.57 and 2 at 3.16 Å)", "O3": "1 P at 1.56 Å, 1 Sn at 2.06 Å (P–O–Sn 132°) and 1 Eu at 2.61 Å"}, "shortest_distances_of_other_pairs_Å": {"Eu–P": 3.5, "Eu–Sn": 3.77}, "lowest_mixture_of_other_formulas": [{"formula": "Eu2P3O10", "space_group": "Cm", "share_of_atoms": 0.625, "formation_energy_eV_per_atom": -2.863, "structure_is_by_analogy": true}, {"formula": "SnPO4", "space_group": "P2_1/c", "share_of_atoms": 0.25, "formation_energy_eV_per_atom": -2.134, "structure_is_by_analogy": true}, {"formula": "SnO2", "space_group": "P4_2/mnm", "share_of_atoms": 0.125, "formation_energy_eV_per_atom": -1.869, "structure_is_from": "the Materials Project"}], "energy_above_that_mixture_meV_per_atom": 16}, "structure": {"cell": {"a": 8.071, "b": 5.261, "c": 7.534, "beta": 93.47}, "sites": [["Eu", "2a", 0, 0, 0], ["Sn", "2c", 0, 0, 0.5], ["P", "4i", 0.3686, 0, 0.7193], ["O", "4i", 0.2458, 0, 0.5565], ["O", "4i", 0.2992, 0, 0.9003], ["O", "8j", 0.0203, 0.259, 0.2966]], "relaxed_in": "r²SCAN", "before_relaxation": {"source": "a calculated one, made by putting other elements into a structure from the Materials Project or the Crystallography Open Database and relaxing it with the learned potential PET-OMat", "space_group": "C2/m", "cell": {"a": 8.194, "b": 5.329, "c": 7.572, "beta": 92.75}, "sites": [["Eu", "2a", 0, 0, 0], ["Sn", "2c", 0, 0, 0.5], ["P", "4i", 0.3642, 0, 0.7212], ["O", "4i", 0.2444, 0, 0.5579], ["O", "4i", 0.2926, 0, 0.9025], ["O", "8j", 0.025, 0.2594, 0.2935]]}}, "notes_on_the_results": {"notes": ["Through its 10 O, Eu shares edges with 6 Eu, 2 Sn and 4 P, and corners with 2 P. Through its 6 O, Sn shares edges with 2 Eu, and corners with 6 P. Through its 4 O, P shares edges with 2 Eu, and corners with 1 Eu and 3 Sn.", "The formation energy is relative to distorted bcc Eu (antiferromagnetic in r²SCAN), grey Sn, black P (measured enthalpies usually start from red P or else from white P, which lies higher) and O₂ molecules.", "Another structure of this formula, one built by analogy with a form of SrSnP₂O₈, in space group C2/c, lies 6 meV per atom below the crystal. That structure has a formation energy of −2.547 eV per atom and 13.3 Å³ per atom, and is listed with 24 atoms in its primitive cell. On its own mesh of k-points, that structure's gap is zero in r²SCAN (a full calculation may find another magnetic order, and a gap that differs by about 1 eV).", "The relaxed crystal is itself among the listed phases, one built by analogy with a form of BaSnP₂O₈.", "Going by its formulas, the lowest mixture of competing phases holds more trivalent Eu than the crystal does. r²SCAN binds that ion too weakly, and so puts the crystal too low against that mixture.", "The magnetic order is undecided, since the lowest states are too close to rank with confidence.", "Any gap is under 0.05 eV, as the valence and conduction bands touch or nearly do. r²SCAN puts europium's filled 4f states too high, which often closes a gap, and then makes its magnetic order unreliable. In that functional the crystal's electrons nearly fill whole bands, so the real one may well be a semiconductor.", "With spin–orbit coupling it has no gap, as the valence and conduction bands, of both spins together, overlap by at least 0.08 eV. Without it there is none, as they touch.", "No value is given for the states at the Fermi level or the Sommerfeld coefficient, since the states vary too steeply with energy there for an average to describe them."]}, "run_times": {"relaxation_and_ground_state": ["r²SCAN single point, 2 runs (12 atoms, spin-polarised): 12 s (63 k-points) and 26 s (128 k-points, light settings) on 4 vCPUs.", "r²SCAN single point, 7 runs (spin-polarised): from 10 s (24 atoms, 64 k-points, light settings) to 28 s (24 atoms, 288 k-points) on 16 vCPUs (AMD EPYC), summing to 1.7 min.", "r²SCAN relaxation (12 atoms, 256 k-points, spin-polarised, 7 steps): 21 s on 16 vCPUs (AMD EPYC).", "r²SCAN single point with band energies, 3 runs (12 atoms, 576 k-points, spin-polarised): from 18 s (bands at 5 k-points) to 30 s (bands at 368 k-points) on 16 vCPUs (AMD EPYC), summing to 71 s.", "r²SCAN single point with density of states (12 atoms, 147 k-points, 1,176-point k-mesh for the density of states, spin-polarised): 14 s on 16 vCPUs (AMD EPYC).", "r²SCAN+SOC single point with density of states (12 atoms, 147 k-points, 1,176-point k-mesh for the density of states): 49 s on 16 vCPUs (AMD EPYC).", "r²SCAN+SOC single point with band energies (12 atoms, 147 k-points, bands at 14 k-points): 22 s on 16 vCPUs (AMD EPYC).", "Together these used 77 vCPU-minutes."]}}